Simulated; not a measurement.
{"formula": "LiGaO2", "space_group": "Pna2_1", "property": "relaxed structure and ground state", "method": {"name": "r²SCAN+D3", "program": "dft", "in_general": "The crystal is relaxed with density functional theory in a plane-wave PAW code, using r²SCAN+D3, with spin. That is r²SCAN, a meta-GGA functional, with the D3(BJ) correction for dispersion forces. DFT starts from a learned potential's guess (PET-MAD or PET-OMat) where that lies near the starting structure, and from the starting structure too where the guess goes far. A few collinear magnetic orders are tried wherever a moment survives, and the relaxation keeps the starting symmetry unless such an order lowers it. All this is at 0 K, for perfectly ordered crystals, without zero-point energy, spin–orbit coupling or a Hubbard U. D3 adds an attraction between pairs of atoms, whose strength goes by their elements and their numbers of neighbours. It is used with Becke–Johnson damping and without its three-body term. D4 has one, but its pair terms differ too, since they depend on charges and have other fitted numbers. In the binding between layers, chains or molecules, that difference outweighed the triples in about half of 38 crystals that we compared. For some elements the pairs' strength can change abruptly with the number of neighbours, which put steps of up to 75 meV per atom in the energies of their measured crystals as we scaled the cells. Such steps turned up with Cr, Mn, Fe, Co, Ni, Ge, Mo, Tc, Ru, Pd, In, Sn, W, Re, Tl and Pb, though seldom with some of them."}, "values": {"volume_Å3_per_atom": 10.57, "density_g_per_cm3": 4.27, "formation_energy_eV_per_atom": -2.253, "band_gap_eV": 4.01, "least_direct_gap_eV": 4.01, "magnetic_order": "none"}, "structure": {"cell": {"a": 5.374, "b": 6.317, "c": 4.98}, "sites": [["Li", "4a", 0.0819, 0.1243, 0], ["Ga", "4a", 0.0836, 0.6261, -0.0041], ["O", "4a", 0.0709, 0.6141, 0.6245], ["O", "4a", 0.0899, 0.1365, 0.6062]], "relaxed_in": "r²SCAN+D3", "starting_structure": "a measured one from the Crystallography Open Database", "before_relaxation": {"space_group": "Pna2_1", "cell": {"a": 5.395, "b": 6.367, "c": 5.005}, "sites": [["Li", "4a", 0.082, 0.128, 0], ["Ga", "4a", 0.0823, 0.6263, 0.01], ["O", "4a", 0.0682, 0.6117, 0.6405], ["O", "4a", 0.0931, 0.1376, 0.6163]]}}, "measured": ["Measured at an unlisted temperature: a = 5.395 Å, b = 6.367 Å and c = 5.005 Å (Inorganic Materials (USSR) 37, 281, 2001; COD 1526802). The relaxed volume is 1.7% smaller. In the measured cell, the relaxed fractional coordinates put every atom within 0.06 Å of its measured place."], "notes_on_the_results": {"notes": ["Relaxed LiGaO₂: space group Pna2_1, 16 atoms in the primitive cell, 10.57 Å³ per atom, 4.27 g/cm³", "Neighbours: Li has 4 O (1 at 1.95, 2 at 1.96 and 1 at 1.97 Å) [LiO₄ tetrahedron, angles 107 to 115°]. Ga has 4 O (2 at 1.84 and 2 at 1.85 Å) [GaO₄ tetrahedron]. O1 has 2 Ga at 1.84 and 1.85 Å and 2 Li at 1.95 and 1.97 Å. O2 has 2 Ga at 1.84 and 1.85 Å and 2 Li at 1.96 Å. The shortest Li–Ga distance is 3.05 Å, Li–Li 3.07 Å and Ga–Ga 3.09 Å.", "Formation energy: −2.253 eV per atom, from bcc Li (space group Im-3m), α-Ga (space group Cmce) and O₂ molecules.", "Magnetism: no moments survive from a start with parallel spins.", "Band gap (r²SCAN+D3): 4.01 eV, direct, at Γ."]}, "run_times": {"this_calculation": ["r²SCAN+D3 single point, 2 runs (16 atoms): 18 s (54 k-points, spin-polarised) and 18 s (240 k-points) on 4 vCPUs (AMD EPYC).", "r²SCAN+D3 relaxation (16 atoms, 54 k-points, 5 steps): 59 s on 4 vCPUs (AMD EPYC).", "r²SCAN+D3 single point with band energies (16 atoms, 72 k-points, bands at 93 k-points): 9 s on 16 vCPUs (Intel Xeon).", "r²SCAN+D3 single point with band energies (16 atoms, 72 k-points, bands at 4 k-points): 7 s on 4 vCPUs (AMD EPYC).", "s-dftd3, D3 dispersion energies at several volumes (16 atoms): 1 s on 4 vCPUs (AMD EPYC).", "Together these used 9.3 vCPU-minutes."]}}